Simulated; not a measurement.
{"material": "amorphous Ge₃₆Sn₅Te₅₉", "nominal_atomic_percent": {"Ge": 36.0, "Sn": 5.0, "Te": 59.0}, "how_its_cells_were_made": "A learned potential (a NEP) cooled 6 melts of about 100 atoms (starting temperature 1200 K) at 0.7 to 2.1 K/ps, under 0.3 GPa, and another, PET-MAD, annealed them. VASP, in r²SCAN+rVV10 without spin, then relaxed each glass's atoms and volume at 0 K. The melts were cooled under a load, which was chosen to bring six trial glasses near their measured densities. So fast a quench leaves more disorder than a real glass has, and the composition may really crystallise or unmix.", "remarks": ["Some of these results are doubtful; see the notes after them."], "cell": "Number 1 of 5. One cell's values scatter about the glass's.", "atoms_in_the_cell": {"Ge": 36, "Sn": 5, "Te": 59}, "structure": {"method": "A learned potential's quench, last relaxed in r²SCAN+rVV10 by our DFT code.", "cubic_cell_side_angstrom": 14.659, "positions_angstrom": {"Ge": [[6.61, 5.48, 6.12], [11.7, 0.97, 2.71], [10.35, 11.69, 11.13], [14.29, 14.42, 14.65], [7.15, 0.4, 14.32], [4.83, 14.56, 7.88], [4.63, 13.99, 4.14], [3.17, 14.41, 0.02], [10.48, 5.05, 5.34], [0.7, 9.16, 5.14], [1.32, 7.77, 13.35], [4.99, 3.39, 6.02], [14.24, 13.07, 11.19], [13.67, 12.53, 3.68], [8.88, 7.46, 10.08], [0.33, 5.9, 7.86], [14.51, 4.78, 4.57], [9.61, 11.52, 4.04], [5.1, 6.99, 13.56], [2.69, 11.21, 12.33], [0.77, 10.17, 8.78], [2.52, 2.68, 6.51], [7.68, 14.05, 10.69], [7.75, 0.99, 6.02], [13.03, 8.75, 11.51], [3.2, 8.64, 5.37], [9.0, 8.14, 3.52], [7.66, 7.61, 1.29], [9.19, 7.96, 12.61], [11.14, 2.43, 13.72], [11.19, 14.13, 6.13], [0.01, 2.34, 9.49], [11.29, 1.12, 10.22], [2.52, 8.08, 8.99], [7.94, 4.33, 14.03], [11.5, 8.95, 7.96]], "Sn": [[5.79, 9.99, 2.43], [3.94, 2.61, 12.25], [1.92, 10.84, 1.46], [6.43, 7.86, 8.11], [14.55, 4.15, 13.63]], "Te": [[12.12, 4.55, 3.38], [9.43, 14.16, 8.75], [11.0, 9.85, 13.08], [8.24, 4.54, 4.14], [1.97, 12.28, 9.96], [5.07, 7.34, 4.06], [9.39, 14.2, 3.94], [10.21, 10.03, 2.0], [4.38, 9.87, 7.43], [13.61, 6.73, 14.22], [10.54, 3.51, 7.47], [13.34, 0.63, 4.87], [1.53, 2.59, 3.93], [5.14, 13.52, 10.27], [11.74, 11.45, 5.58], [8.19, 4.6, 8.37], [2.62, 14.63, 6.5], [8.19, 12.38, 12.59], [6.96, 9.04, 13.7], [3.55, 11.04, 3.92], [7.24, 1.81, 11.7], [7.53, 10.02, 4.85], [6.07, 2.17, 8.16], [4.6, 5.85, 9.34], [6.01, 5.51, 1.07], [13.98, 3.56, 7.19], [13.58, 7.48, 6.24], [2.55, 4.8, 13.58], [6.05, 9.79, 10.46], [0.35, 10.4, 13.45], [13.09, 3.52, 11.28], [9.59, 3.33, 11.66], [9.79, 6.32, 0.05], [0.64, 11.44, 6.45], [13.01, 10.96, 9.73], [3.57, 8.78, 11.44], [3.32, 4.67, 3.35], [14.18, 9.73, 2.84], [2.53, 2.68, 9.49], [8.93, 2.18, 0.83], [1.51, 13.84, 2.04], [12.2, 13.18, 1.48], [2.67, 6.01, 6.68], [6.4, 13.23, 6.19], [1.18, 6.34, 2.82], [14.01, 2.28, 1.04], [6.25, 5.38, 11.6], [13.62, 14.61, 8.97], [4.61, 12.2, 14.37], [9.1, 10.08, 9.25], [3.12, 8.1, 0.72], [5.93, 1.85, 4.06], [1.79, 0.5, 12.59], [9.86, 7.5, 6.14], [6.43, 13.04, 1.9], [11.55, 6.94, 9.84], [4.8, 1.74, 0.49], [11.52, 14.62, 12.67], [0.55, 6.61, 10.32]]}}, "density": {"method": "The volume that VASP's r²SCAN+rVV10 gave after the learned potential's quench.", "known_error": "It was about 4% under the measured density in 32 chalcogenide glasses and films.", "g_per_cm3": 5.66}, "thermal_conductivity": {"method": "Calculated by the harmonic theory of Allen and Feldman, in r²SCAN+rVV10 without spin, by our plane-wave PAW DFT code. That relaxed the cell's atoms again at its volume, to 0.003 eV/Å, and found its force constants by perturbation theory, at 300 eV and Γ. They were interpolated to 4×4×4 wavevectors. The long-ranged forces of the Born charges are left out in this cell, where the filled and empty levels at that k-point, which may be a defect's, lie within 0.5 eV, and the levels there are smeared by 0.05 eV. A mode's diffusivity sums its couplings to the others by the heat flux, and we gave that sum's delta function a Gaussian's standard deviation of 0.3 meV, which is four spacings of the lower half of the modes. The modes have Bose–Einstein statistics, and the structure is frozen at every temperature. Anharmonicity, the long free paths of sound waves, any electrons' heat and a film's interfaces are left out.", "known_error": "It usually reads low, and it failed its check on changes. For about 35 chalcogenide glasses and films at room temperature, it gave a median of about 0.75 of the measured value, and 0.6 to 1.15 for eight in ten. Most bulk selenides read about 0.7, as did Ge₂Sb₂Te₅, the best-measured film, while one laboratory's films and two Te-rich glasses mostly read high. It followed the changes among bulk Ge–Ga–Se glasses, but among like tellurides it did worse than assuming none. Other temperatures are unchecked, and many such glasses soften or crystallise below 600 K.", "at_300_k_w_per_m_k": 0.169, "along_x_y_and_z_at_300_k_w_per_m_k": [0.174, 0.172, 0.161], "by_temperature_w_per_m_k": {"100 K": 0.158, "150 K": 0.165, "200 K": 0.167, "250 K": 0.168, "300 K": 0.169, "400 K": 0.17, "500 K": 0.17, "600 K": 0.17}}, "notes_on_the_results": {"remarks": ["1 of the 6 melts showed Bragg peaks at first, and ended amorphous only when cooled again, faster.", "1 of the 6 melts ended with crystallites or stacked layers, and is left out."]}, "run_times": ["r²SCAN+rVV10 relaxation, perturbation theory and Allen–Feldman sums in our DFT code (100 atoms): 1,041 s on 16 vCPUs (AMD EPYC)."]}